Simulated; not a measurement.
{"formula": "C24H36N2O4S2", "space_group": "P-1", "property": "electric field gradients and quadrupole couplings", "method": {"name": "r²SCAN+rVV10", "program": "dft", "known_error": "In our tests on 74 crystals, 83 quadrupole couplings of various elements lay typically 10% from the measured ones, and within 25% four times in five, though small ones can be far off."}, "notes": ["The gradients are for atoms at rest. Vzz is the tensor's principal value of largest size. A coupling is the size of eQVzz/h, for the isotope's tabulated quadrupole moment Q (Stone, IAEA, INDC(NDS)-0833, 2021). A site's number counts its element's sites in the structure's order.", "Our tests had no ²H, and no ¹⁴N in a molecule. Where water or a CH₃, NH₃ or NH₄ group turns, a measured coupling is an average, and can be far smaller.", "The remaining notes are on the crystal's structure and ground state.", "In a crystal of molecules, the gap in r²SCAN+rVV10 was typically 35 to 45% narrower than by G₀W₀ in our tests."], "caution": "Some of these results are doubtful; see the notes after them.", "values": {"sites": {"C1": {"Vzz_1e21_V_per_m2": 3.3, "asymmetry": 0.24}, "C2": {"Vzz_1e21_V_per_m2": 2.6, "asymmetry": 0.21}, "C3": {"Vzz_1e21_V_per_m2": -0.64, "asymmetry": 1.0}, "C4": {"Vzz_1e21_V_per_m2": 2.77, "asymmetry": 0.06}, "C5": {"Vzz_1e21_V_per_m2": 0.71, "asymmetry": 0.23}, "C6": {"Vzz_1e21_V_per_m2": 3.06, "asymmetry": 0.17}, "C7": {"Vzz_1e21_V_per_m2": 2.96, "asymmetry": 0.16}, "C8": {"Vzz_1e21_V_per_m2": -0.57, "asymmetry": 0.74}, "C9": {"Vzz_1e21_V_per_m2": 3.15, "asymmetry": 0.37}, "C10": {"Vzz_1e21_V_per_m2": -2.06, "asymmetry": 0.35}, "C11": {"Vzz_1e21_V_per_m2": 0.43, "asymmetry": 0.61}, "C12": {"Vzz_1e21_V_per_m2": 3.29, "asymmetry": 0.17}, "H1": {"Vzz_1e21_V_per_m2": 2.82, "asymmetry": 0.03, "isotope": "2H", "quadrupole_coupling_size_MHz": 0.195, "highest_NQR_line_MHz": 0.147}, "H2": {"Vzz_1e21_V_per_m2": 2.88, "asymmetry": 0.07, "isotope": "2H", "quadrupole_coupling_size_MHz": 0.199, "highest_NQR_line_MHz": 0.153}, "H3": {"Vzz_1e21_V_per_m2": 2.84, "asymmetry": 0.03, "isotope": "2H", "quadrupole_coupling_size_MHz": 0.196, "highest_NQR_line_MHz": 0.149}, "H4": {"Vzz_1e21_V_per_m2": 2.82, "asymmetry": 0.04, "isotope": "2H", "quadrupole_coupling_size_MHz": 0.195, "highest_NQR_line_MHz": 0.148}, "H5": {"Vzz_1e21_V_per_m2": 2.78, "asymmetry": 0.07, "isotope": "2H", "quadrupole_coupling_size_MHz": 0.192, "highest_NQR_line_MHz": 0.148}, "H6": {"Vzz_1e21_V_per_m2": 2.84, "asymmetry": 0.04, "isotope": "2H", "quadrupole_coupling_size_MHz": 0.196, "highest_NQR_line_MHz": 0.149}, "H7": {"Vzz_1e21_V_per_m2": 2.76, "asymmetry": 0.02, "isotope": "2H", "quadrupole_coupling_size_MHz": 0.191, "highest_NQR_line_MHz": 0.144}, "H8": {"Vzz_1e21_V_per_m2": 2.69, "asymmetry": 0.07, "isotope": "2H", "quadrupole_coupling_size_MHz": 0.186, "highest_NQR_line_MHz": 0.143}, "H9": {"Vzz_1e21_V_per_m2": 2.87, "asymmetry": 0.06, "isotope": "2H", "quadrupole_coupling_size_MHz": 0.199, "highest_NQR_line_MHz": 0.152}, "H10": {"Vzz_1e21_V_per_m2": 2.57, "asymmetry": 0.05, "isotope": "2H", "quadrupole_coupling_size_MHz": 0.178, "highest_NQR_line_MHz": 0.136}, "H11": {"Vzz_1e21_V_per_m2": 2.7, "asymmetry": 0.09, "isotope": "2H", "quadrupole_coupling_size_MHz": 0.186, "highest_NQR_line_MHz": 0.144}, "H12": {"Vzz_1e21_V_per_m2": 2.81, "asymmetry": 0.02, "isotope": "2H", "quadrupole_coupling_size_MHz": 0.194, "highest_NQR_line_MHz": 0.147}, "H13": {"Vzz_1e21_V_per_m2": 2.78, "asymmetry": 0.03, "isotope": "2H", "quadrupole_coupling_size_MHz": 0.192, "highest_NQR_line_MHz": 0.146}, "H14": {"Vzz_1e21_V_per_m2": 2.79, "asymmetry": 0.03, "isotope": "2H", "quadrupole_coupling_size_MHz": 0.193, "highest_NQR_line_MHz": 0.146}, "H15": {"Vzz_1e21_V_per_m2": 2.67, "asymmetry": 0.06, "isotope": "2H", "quadrupole_coupling_size_MHz": 0.185, "highest_NQR_line_MHz": 0.142}, "H16": {"Vzz_1e21_V_per_m2": 2.81, "asymmetry": 0.02, "isotope": "2H", "quadrupole_coupling_size_MHz": 0.194, "highest_NQR_line_MHz": 0.147}, "H17": {"Vzz_1e21_V_per_m2": 2.89, "asymmetry": 0.06, "isotope": "2H", "quadrupole_coupling_size_MHz": 0.199, "highest_NQR_line_MHz": 0.153}, "H18": {"Vzz_1e21_V_per_m2": 2.62, "asymmetry": 0.02, "isotope": "2H", "quadrupole_coupling_size_MHz": 0.181, "highest_NQR_line_MHz": 0.137}, "O1": {"Vzz_1e21_V_per_m2": 11.7, "asymmetry": 0.18, "isotope": "17O", "quadrupole_coupling_size_MHz": 7.25, "highest_NQR_line_MHz": 2.16}, "O2": {"Vzz_1e21_V_per_m2": 11.7, "asymmetry": 0.19, "isotope": "17O", "quadrupole_coupling_size_MHz": 7.22, "highest_NQR_line_MHz": 2.15}, "N": {"Vzz_1e21_V_per_m2": -11.4, "asymmetry": 0.14, "Vzz_axis": "at 79° to its shortest bond (to C)", "isotope": "14N", "quadrupole_coupling_size_MHz": 5.61, "highest_NQR_line_MHz": 4.4}, "S": {"Vzz_1e21_V_per_m2": 3.51, "asymmetry": 0.09, "isotope": "33S", "quadrupole_coupling_size_MHz": 5.89, "highest_NQR_line_MHz": 2.95}}}, "structure": {"cell": {"a": 5.056, "b": 9.71, "c": 12.455, "alpha": 96.56, "beta": 99.38, "gamma": 97.5}, "sites": [["C", "2i", -0.0724, 0.219, 0.031], ["C", "2i", -0.0011, 0.1594, 0.1265], ["C", "2i", 0.1171, 0.1842, 0.5414], ["C", "2i", 0.0955, 0.3371, 0.0132], ["C", "2i", 0.3254, 0.8421, 0.0497], ["C", "2i", 0.23, 0.2159, 0.2031], ["C", "2i", 0.3248, 0.3961, 0.0899], ["C", "2i", 0.4135, 0.2035, 0.5965], ["C", "2i", 0.4108, 0.4925, 0.4432], ["C", "2i", 0.3921, 0.3351, 0.1844], ["C", "2i", 0.4768, 0.075, 0.6501], ["C", "2i", 0.4859, 0.3332, 0.6838], ["H", "2i", -0.0133, 0.1509, 0.5985], ["H", "2i", 0.1307, 0.9321, 0.8585], ["H", "2i", 0.0747, 0.1042, 0.4693], ["H", "2i", 0.0583, 0.2805, 0.5148], ["H", "2i", 0.0449, 0.3848, 0.9392], ["H", "2i", 0.3707, 0.7733, 0.1112], ["H", "2i", 0.3056, 0.9441, 0.0924], ["H", "2i", 0.2488, 0.5562, 0.4461], ["H", "2i", 0.2849, 0.169, 0.2768], ["H", "2i", 0.2993, 0.6544, 0.2779], ["H", "2i", 0.3131, 0.384, 0.4178], ["H", "2i", 0.3139, 0.9109, 0.3058], ["H", "2i", 0.4988, 0.8582, 0.0079], ["H", "2i", 0.3436, 0.0541, 0.7093], ["H", "2i", 0.3616, 0.3199, 0.7469], ["H", "2i", 0.4438, 0.9812, 0.5892], ["H", "2i", 0.4527, 0.4892, 0.0772], ["H", "2i", 0.5415, 0.2179, 0.5342], ["O", "2i", 0.1309, 0.5134, 0.771], ["O", "2i", 0.2527, 0.6865, 0.646], ["N", "2i", 0.4295, 0.4613, 0.638], ["S", "2i", 0.3263, 0.5837, 0.7155]], "relaxed_in": "r²SCAN+rVV10", "starting_structure": "a measured one from the Crystallography Open Database"}, "ground_state": {"method": "r²SCAN+rVV10", "program": "dft", "energy_above_hull_meV_per_atom": 152, "magnetic_order": "none"}, "notes_on_the_results": {"notes": ["By Löwdin's projections, N's p orbital along the axis of Vzz holds 1.72 electrons, and the two across it 1.18 each on average. These counts move charge from anions to cations, so they compare only between sites with like neighbours, and to about 0.03 electron. In our tests such counts followed large changes of a gradient, but not always those of about 10%.", "Where the asymmetry is near 1, Vzz's sign and axis say little.", "The remaining notes are on the crystal's structure and ground state.", "The crystal's relaxation moved far from the starting structure.", "Its volume ends 10% smaller than in the measured structure from which it began. The calculation leaves out thermal and zero-point expansion."]}, "run_times": {"this_property": ["r²SCAN+rVV10 single point with electric field gradients (68 atoms, 80 k-points): 27 s on 16 vCPUs (AMD EPYC).", "r²SCAN+rVV10 single point (68 atoms, 80 k-points): 43 s on 16 vCPUs (AMD EPYC).", "Together these used 19 vCPU-minutes."]}}